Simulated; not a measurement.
{"formula": "Dy3Ni6Si2", "space_group": "Im-3m", "property": "Bader charges", "method": {"name": "r²SCAN, with Bader's analysis of the density", "program": "our DFT code", "known_error": "In our tests on ten compounds of lanthanides with 4f in the core, our DFT code's charge on the lanthanide was 0.03 to 0.08 e higher than VASP's, and no other element's differed by more."}, "notes": ["A Bader charge is not an oxidation state: in a salt it's usually smaller, and in an alloy it also counts how the atoms share the space.", "Our own script averages the atoms' charges, and gives any maximum of the density on a bond between two like atoms of a non-metal or metalloid to those atoms.", "Electrons between the atoms, as in an electride, count as an atom's unless the density has a maximum there.", "The remaining notes are on the crystal's structure and ground state.", "Dy is calculated as trivalent, with its 4f electrons held in the core, so their moment and levels are left out. Its PAW file is pslibrary's, regenerated with an added f projector that was set by agreement with VASP."], "values": {"mean_charges_e": {"Dy": 1.37, "Ni": -0.52, "Si": -0.43}, "mean_basin_volumes_Å3": {"Dy": 16.6, "Ni": 13.4, "Si": 16.4}, "electrons_outside_the_atoms_per_formula_unit": 0.17}, "structure": {"cell": {"a": 8.7}, "sites": [["Dy", "12e", 0.2872, 0, 0], ["Ni", "24h", 0, 0.3301, 0.3301], ["Si", "8c", 0.25, 0.25, 0.25]], "relaxed_in": "r²SCAN", "starting_structure": "a calculated one from the Materials Project"}, "ground_state": {"method": "r²SCAN", "program": "our DFT code", "energy_above_hull_meV_per_atom": 0, "magnetic_order_without_4f_moments": "none"}, "notes_on_the_results": {"notes": ["The density has maxima away from the nuclei, whose 0.17 electrons per formula unit belong to no atom."]}, "run_times": {"this_property": ["Our DFT code, r²SCAN single point with Bader charges (22 atoms, 7×7×7 k-mesh): 75 s on 4 vCPUs (AMD EPYC)."]}}